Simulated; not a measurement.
{"formula": "La4NiCo3O12", "space_group": "P-1", "property": "relaxed structure and formation energy", "method": {"name": "r²SCAN+U (U = 2.4 eV on Ni and 2.3 eV on Co)", "program": "dft", "known_error": "On oxides and halides with a U in our tests, it missed measured formation enthalpies by 0.03 eV per atom and volumes by 1% on average. Its competing phases and elements may have used any of our builds. Put on one zero, their energies agreed within 0.13 meV per atom in nine of ten, but about one magnetic run in fifty ended in another state."}, "notes": ["A learned potential took the relaxation's first steps, and DFT finished it. No distortion of lower symmetry was looked for, except any that an order of spins or orbitals brings, so the crystal may be unstable against one.", "The hull is built from a list of measured and predicted phases of these elements, in the same method. Most of those were relaxed by a learned potential and then loosely by DFT, which in a few left the potential's cell as it was.", "The energies of the metals with a U, and of O₂, F₂ and Cl₂, each have a shift that is fitted to measured formation enthalpies.", "A label such as La1 counts that element's sites, in the structure's order.", "The formation energy is relative to double hcp La, Ni's fitted energy, Co's fitted energy and O₂'s fitted energy.", "Our list of phases has no other structure of this formula, so none was compared.", "In our tests on oxides, the gap in r²SCAN with a U missed measured ones by 0.5 eV on average, and was about as often too wide as too narrow.", "r²SCAN+U can choose the wrong magnetic order, or give one to a crystal that really has none."], "caution": "Some of these results are doubtful; see the notes after them.", "values": {"formation_energy_eV_per_atom": -2.534, "energy_above_hull_meV_per_atom": 2, "band_gap_eV": 0.9, "density_g_per_cm3": 7.1, "volume_Å3_per_atom": 11.5, "magnetic_order": "ferromagnetic", "kind_of_order_is_decided_in_this_method": false, "net_moment_μB_per_formula_unit": 7.0, "dimensions_of_bonding": 3, "is_polar": false, "nearest_neighbours_Å": {"Co–O": 1.88, "Ni–O": 2.0, "La–O": 2.39}, "neighbours": {"La1": "9 O at 2.39 to 2.86 Å [3 more O at 3.08 to 3.10 Å]", "La2": "12 O at 2.42 to 3.14 Å [distorted LaO₁₂ cuboctahedron]", "Ni": "6 O (2 at 2.00, 2 at 2.02 and 2 at 2.03 Å) [NiO₆ octahedron]", "Co1": "6 O (4 at 1.93 and 2 at 1.96 Å) [CoO₆ octahedron]", "Co2": "6 O (2 at 1.88, 2 at 1.89 and 2 at 1.92 Å) [CoO₆ octahedron]", "Co3": "6 O (2 at 1.92, 2 at 2.00 and 2 at 2.02 Å) [CoO₆ octahedron]", "O1 and O5": "1 Co at 1.88 to 1.93 Å, 1 Ni at 2.00 to 2.02 Å (Co–O–Ni 160 to 161°) and 3 La at 2.39 to 2.88 Å", "O2, O4 and O6": "2 Co at 1.92 to 2.02 Å (159 to 162° apart) and 3 La at 2.42 to 2.86 Å", "O3": "1 Co at 1.89 Å, 1 Ni at 2.03 Å (Co–O–Ni 162°) and 4 La at 2.47 to 3.09 Å"}, "shortest_distances_of_other_pairs_Å": {"La–Ni": 3.24, "La–Co": 3.24, "La–La": 3.79, "Ni–Co": 3.83, "Co–Co": 3.83}, "lowest_mixture_of_other_formulas": [{"formula": "LaCoO3", "space_group": "R-3c", "share_of_atoms": 0.5, "formation_energy_eV_per_atom": -2.546, "structure_is_from": "the Materials Project"}, {"formula": "La2NiCoO6", "space_group": "R-3", "share_of_atoms": 0.5, "formation_energy_eV_per_atom": -2.527, "structure_is_from": "the Materials Project"}], "energy_above_that_mixture_meV_per_atom": 2}, "structure": {"cell": {"a": 5.421, "b": 5.471, "c": 7.757, "alpha": 89.96, "beta": 90.13, "gamma": 90.68}, "sites": [["La", "2i", 0.0172, 0.5003, 0.249], ["La", "2i", 0.4788, 0.9928, 0.7513], ["Ni", "1a", 0, 0, 0], ["Co", "1b", 0, 0, 0.5], ["Co", "1e", 0.5, 0.5, 0], ["Co", "1h", 0.5, 0.5, 0.5], ["O", "2i", 0.0058, 0.0637, 0.744], ["O", "2i", 0.2215, 0.7318, 0.5363], ["O", "2i", 0.2376, 0.7204, 0.9659], ["O", "2i", 0.2765, 0.2294, 0.4677], ["O", "2i", 0.277, 0.2402, 0.0364], ["O", "2i", 0.4946, 0.5662, 0.2435]], "relaxed_in": "r²SCAN+U (U = 2.4 eV on Ni and 2.3 eV on Co)", "before_relaxation": {"source": "a guess, made by putting other elements into another crystal's structure, and relaxing or resizing it with learned potentials", "space_group": "P-1", "cell": {"a": 5.409, "b": 5.428, "c": 7.658, "alpha": 89.94, "beta": 89.97, "gamma": 89.96}, "sites": [["La", "2i", 0.0203, 0.4974, 0.2483], ["La", "2i", 0.4785, 0.9947, 0.7518], ["Ni", "1a", 0, 0, 0], ["Co", "1b", 0, 0, 0.5], ["Co", "1e", 0.5, 0.5, 0], ["Co", "1h", 0.5, 0.5, 0.5], ["O", "2i", 0.0055, 0.0596, 0.7424], ["O", "2i", 0.2291, 0.7278, 0.5343], ["O", "2i", 0.2307, 0.7177, 0.9686], ["O", "2i", 0.2725, 0.2298, 0.4656], ["O", "2i", 0.2812, 0.2323, 0.0323], ["O", "2i", 0.4952, 0.5627, 0.2511]]}}, "notes_on_the_results": {"notes": ["Through its 9 O, La1 shares faces with 3 La and 2 Co, edges with 3 La, 2 Ni and 4 Co, and corners with 8 La. Through its 12 O, La2 shares faces with 5 La, 2 Ni and 6 Co, an edge with 1 La, and corners with 10 La. Through its 6 O, Ni shares faces with 4 La, edges with 4 La, and corners with 6 Co. Through its 6 O, Co1 shares faces with 4 La, edges with 4 La, and corners with 2 Ni and 4 Co (Co–O–Co 160 to 162°). Through its 6 O, Co2 shares faces with 6 La, edges with 2 La, and corners with 4 Ni and 2 Co (Co–O–Co 159°). Through its 6 O, Co3 shares faces with 6 La, edges with 2 La, and corners with 6 Co (Co–O–Co 159 to 162°).", "The relaxed crystal is itself among the listed phases, one built by analogy with a form of La₄NiFe₃O₁₂.", "Occupations of the d shells' natural orbitals, out of 1 for each spin, with U = 2.3 eV on Co and 2.4 eV on Ni: Ni, majority 1.00 × 3, 0.96, 0.95 and minority 0.99 × 3, 0.18, 0.16; Co1, majority 1.00, 0.99 × 2, 0.39, 0.34 and minority 0.99, 0.98 × 2, 0.29, 0.25; Co2, majority 1.00 × 3, 0.66, 0.62 and minority 0.99 × 2, 0.36, 0.29, 0.18; Co3, majority 1.00 × 3, 0.98, 0.97 and minority 0.99, 0.39, 0.24, 0.17, 0.16.", "The electrons with a U may settle in several states, and this is the lowest that a search found in this cell.", "Whether the band gap is direct is left open, since the calculated cell is nearly 2 copies of a smaller one, whose bands it folds together."]}, "run_times": {"relaxation_and_ground_state": ["The learned potential PET-OMat, first guess at the structure, which DFT may not use (20 atoms): 10 s on 4 vCPUs (Intel Xeon).", "r²SCAN+U single point (20 atoms, 36 k-points, spin-polarised): 28 s on 16 vCPUs (AMD EPYC).", "r²SCAN+U search for the lowest filling of the orbitals, 3 runs (20 atoms, 12 k-points, spin-polarised, light settings): 2.6 to 7.2 min each on 4 vCPUs (AMD EPYC), summing to 17 min.", "r²SCAN+U single point, 42 runs (spin-polarised): from 10 s (20 atoms, 36 k-points, light settings) to 2.4 min (40 atoms, 98 k-points) on 16 vCPUs, summing to 27 min.", "r²SCAN+U single point, 3 runs (20 atoms, light settings): from 17 s (36 k-points) to 23 s (24 k-points, spin-polarised) on 4 vCPUs (AMD EPYC), summing to 58 s.", "r²SCAN+U single point, 4 runs (20 atoms, spin-polarised): from 32 s (36 k-points) to 4.7 min (378 k-points) on 16 vCPUs (AMD EPYC), summing to 6.7 min.", "r²SCAN+U relaxation, 7 runs: from 21 s (20 atoms, 36 k-points, 9 steps) to 2.8 min (20 atoms, 150 k-points, spin-polarised, 12 steps) on 16 vCPUs (AMD EPYC), summing to 11 min.", "r²SCAN+U relaxation (20 atoms, 150 k-points, spin-polarised, 14 steps): 19 min on 16 vCPUs (AMD EPYC).", "r²SCAN+U single point with band energies, 3 runs (20 atoms, 196 k-points, spin-polarised): from 34 s (bands at 82 k-points) to 66 s (bands at 276 k-points) on 16 vCPUs (AMD EPYC), summing to 2.3 min.", "Together these used 19 vCPU-hours."]}}